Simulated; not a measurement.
{"formula": "Ba2CrNbO6", "space_group": "P6_3/mmc", "property": "phonon spectrum", "method": {"name": "harmonic phonons by finite displacements in r²SCAN+U", "program": "The DFT code for the forces and phonopy 4.13 for the interpolation, with our own scripts for the force constants and sums", "known_error": "In our tests of r²SCAN on magnetic insulators, mostly with a U, the highest optical frequency at Γ, without any longitudinal shift, was typically 1% from the measured one and at worst 35% (17 crystals), and the entropy, which lacks the spins' part, up to 22% too low (4)."}, "notes": ["The force constants are from frozen waves at 6 distinct wavevectors, on a superlattice that is at least 11 Å across.", "Its magnetic state has less symmetry than its space group, as has any distortion that comes with it, which can split modes, and where it makes two kinds of one named point, the softer is listed.", "The LO–TO splitting is from Born charges and ε∞ found by perturbation theory with PBEsol+U, on the crystal as relaxed in PBEsol+U, with a U of 2.8 eV on Cr, so the longitudinal modes and the highest frequency are less sure than the rest.", "The sums over the modes are given whether or not the crystal survives to each temperature, and leave out anharmonicity, thermal expansion and the spins' part.", "An instability between the calculated wavevectors could be missed, as could a weak one to a uniform strain.", "The Debye temperature is that of a Debye spectrum with the same mean frequency, and can lie far from the usual one, which rests on the sound waves.", "The dispersion's lines are in the reciprocal axes of the conventional cell, and run from Γ up to the wave that doubles the primitive cell. A point with * is interpolated, which is least sure for the lowest branches, and can make a real mode imaginary. At ζ = 0 the longitudinal modes have their shift for that direction. The moments make some equivalent directions unlike. Each line is only one of those, and its indices don't say which. Only the lowest and the highest modes are listed, and … stands for the rest.", "The remaining notes are on the crystal's structure and ground state.", "In our tests on oxides, the gap in r²SCAN with a U missed measured ones by 0.5 eV on average, and was about as often too wide as too narrow.", "r²SCAN+U can choose the wrong magnetic order, or give one to a crystal that really has none."], "structure": {"cell": {"a": 5.749, "c": 18.842}, "sites": [["Ba", "2a", 0, 0, 0], ["Ba", "2c", "1/3", "2/3", 0.25], ["Ba", "4f", "1/3", "2/3", 0.6409], ["Cr", "4e", 0, 0, 0.183], ["Nb", "4f", "1/3", "2/3", 0.0644], ["O", "6g", 0.5, 0, 0], ["O", "6h", 0.8496, 0.6992, 0.25], ["O", "12k", 0.1696, 0.3392, 0.1212]], "relaxed_in": "r²SCAN+U (U = 1 eV on Cr)", "starting_structure": "a calculated one from the Materials Project"}, "values": {"has_imaginary_modes": false, "highest_frequency_cm-1": 805, "optical_frequencies_at_gamma_cm-1": [55, 55, 64, 64, 88, 92, 92, 93, 98, 98, 99, 105, 106, 106, 109, 114, 115, 116, 116, 116, 116, 130, 130, 131, 131, 143, 144, 148, 148, 151, 153, 153, 172, 172, 172, 172, 174, 176, 182, 216, 217, 218, 218, 222, 224, 225, 227, 227, 235, 239, 259, 267, 278, 288, 288, 288, 289, 289, 297, 305, 306, 309, 310, 320, 320, 322, 322, 327, 371, 376, 376, 377, 377, 380, 394, 394, 396, 396, 408, 413, 413, 413, 413, 413, 427, 427, 428, 428, 440, 443, 457, 477, 495, 495, 498, 498, 521, 521, 526, 526, 572, 573, 573, 574, 582, 582, 582, 582, 609, 621, 622, 647, 715, 756, 758, 804, 805], "frequencies_at_zone_boundary_cm-1": {"A": [32, 32, 32, 32, 57, 57, 81, 81, 81, 81, 99, 99, 103, 103, 103, 103, 111, 111, 113, 113, 116, 116, 116, 116, 131, 131, 131, 131, 149, 149, 149, 149, 153, 153, 156, 156, 173, 173, 173, 173, 203, 203, 207, 207, 219, 219, 220, 220, 222, 222, 223, 223, 254, 254, 284, 284, 284, 284, 288, 288, 289, 289, 307, 307, 308, 308, 321, 321, 321, 321, 376, 376, 376, 376, 377, 377, 395, 395, 395, 395, 408, 408, 413, 413, 413, 413, 427, 427, 428, 428, 430, 430, 452, 452, 496, 496, 497, 497, 523, 523, 524, 524, 572, 572, 573, 573, 582, 582, 582, 582, 609, 609, 621, 621, 713, 713, 757, 757, 804, 804], "M": [76, 77, 81, 82, 86, 88, 94, 98, 98, 100, 100, 100, 101, 102, 103, 103, 104, 105, 105, 106, 114, 122, 125, 143, 143, 148, 150, 152, 153, 156, 172, 173, 177, 186, 186, 186, 196, 209, 210, 211, 212, 216, 220, 220, 225, 232, 237, 241, 242, 242, 246, 256, 256, 263, 270, 271, 280, 283, 301, 302, 306, 306, 311, 315, 316, 319, 321, 339, 345, 357, 357, 360, 368, 371, 380, 380, 384, 386, 388, 398, 399, 403, 407, 409, 418, 425, 427, 427, 449, 451, 454, 455, 460, 469, 475, 476, 481, 485, 487, 487, 503, 516, 520, 525, 556, 560, 572, 578, 582, 586, 607, 609, 669, 677, 697, 707, 762, 765, 784, 785], "L": [76, 76, 82, 82, 87, 87, 96, 96, 99, 99, 100, 100, 101, 101, 103, 103, 104, 104, 106, 106, 116, 116, 135, 135, 147, 147, 149, 149, 157, 157, 175, 175, 180, 180, 185, 185, 200, 200, 202, 202, 222, 222, 222, 222, 229, 229, 240, 240, 243, 243, 248, 248, 262, 262, 274, 274, 281, 281, 293, 293, 308, 308, 313, 313, 317, 317, 341, 341, 342, 342, 357, 357, 369, 369, 382, 382, 387, 387, 394, 394, 398, 398, 407, 407, 422, 422, 427, 427, 451, 451, 453, 453, 465, 465, 475, 475, 484, 484, 486, 486, 510, 510, 523, 523, 558, 558, 574, 574, 584, 584, 608, 608, 672, 672, 702, 702, 764, 764, 784, 784]}, "dispersion_cm-1": {"(ζ, 0, 0)": {"ζ = 0": [0, 0, 0, 55, 55, 64, 64, 88, 92, 92, 93, 98, 99, 99, 105, 106, 106, 109, 114, "…", 715, 756, 758, 804, 805], "ζ = 1/4*": [56, 56, 70, 75, 75, 77, 83, 91, 95, 98, 98, 98, 100, 101, 107, 109, "…", 703, 759, 762, 795, 796], "ζ = 1/2": [76, 77, 81, 82, 86, 88, 94, 98, 98, 100, 100, 100, 101, 102, 103, "…", 707, 762, 765, 784, 785]}, "(ζ, ζ, 0)": {"ζ = 0": [0, 0, 0, 55, 55, 64, 64, 88, 92, 92, 93, 98, 99, 99, 105, 106, 106, 109, 114, "…", 715, 756, 758, 804, 805], "ζ = 1/3*": [77, 78, 80, 80, 82, 84, 94, 96, 96, 98, 99, 101, 101, 102, 104, "…", 712, 771, 772, 773, 773], "ζ = 1/2": [76, 77, 81, 82, 86, 88, 94, 98, 98, 100, 100, 100, 101, 102, 103, "…", 707, 762, 765, 784, 785]}, "(0, 0, ζ)": {"ζ = 0": [0, 0, 0, 55, 55, 64, 64, 88, 92, 92, 98, 99, 99, 100, 106, 106, 109, 111, 114, 115, "…", 715, 756, 758, 804, 805], "ζ = 1/4*": [16, 16, 30, 45, 46, 72, 72, 79, 88, 88, 98, 99, 101, 101, 105, 105, 110, 111, 113, "…", 716, 756, 758, 804, 805], "ζ = 1/2": [32, 32, 32, 32, 57, 57, 81, 81, 81, 81, 99, 99, 103, 103, 103, 103, 111, 111, 113, 113, 116, 116, 116, 116, 131, 131, 131, 131, 149, 149, 149, 149, 153, 153, "…", 609, 609, 621, 621, 713, 713, 757, 757, 804, 804]}}, "density_of_states": {"bin_width_cm-1": 50, "percent_of_modes": [0, 10, 12, 11, 9, 9, 8, 9, 9, 7, 4, 5, 2, 2, 1, 3, 0]}, "mean_frequency_cm-1": 321, "mean_frequency_by_element_cm-1": {"Ba": 109, "Cr": 313, "Nb": 254, "O": 405}, "debye_temperature_of_the_mean_frequency_K": 617, "widest_gap_cm-1": 40, "branch_groups": [{"branches": 110, "range_cm-1": [0, 586], "kinetic_energy_percent": {"O": 57, "Ba": 22, "Cr": 11, "Nb": 11}}, {"branches": 6, "range_cm-1": [602, 716], "kinetic_energy_percent": {"O": 89}}, {"branches": 4, "range_cm-1": [756, 805], "kinetic_energy_percent": {"O": 98}}], "zero_point_energy_meV_per_atom": 59.8, "vibrational_free_energy_meV_per_atom": {"50 K": 60, "100 K": 58, "200 K": 47, "298 K": 29, "600 K": -65, "1000 K": -246}, "vibrational_entropy_J_per_K_mol_atoms": {"50 K": 1.5, "100 K": 5.7, "200 K": 14.4, "298 K": 21.7, "600 K": 37.0, "1000 K": 49.3}, "isochoric_heat_capacity_J_per_K_mol_atoms": {"50 K": 3.5, "100 K": 8.9, "200 K": 16.3, "298 K": 19.9, "600 K": 23.4, "1000 K": 24.4}, "isochoric_specific_heat_at_298_K_J_per_g_K": 0.386, "mean_on_site_force_constant_N_per_m": {"Ba": 111, "Cr": 349, "Nb": 446, "O": 181}, "rms_displacement_along_one_axis_at_298_K_Å": {"Ba": 0.076, "Cr": 0.056, "Nb": 0.054, "O": 0.08}, "rms_displacement_along_one_axis_at_0_K_Å": {"Ba": 0.035, "Cr": 0.036, "Nb": 0.03, "O": 0.057}, "rms_displacement_by_axis_at_298_K_Å": {"Ba": {"c": 0.079, "perpendicular to c": 0.074}, "Cr": {"c": 0.055, "perpendicular to c": 0.057}, "Nb": {"c": 0.052, "perpendicular to c": 0.054}, "O": {"c": 0.079, "perpendicular to c": 0.08}}}, "ground_state": {"method": "r²SCAN+U", "program": "dft", "energy_above_hull_meV_per_atom": 0, "magnetic_order": "antiferromagnetic"}, "notes_on_the_results": {"notes": ["The optical frequencies at Γ are without the shift of the longitudinal modes, which takes none above the highest.", "The zone's boundary is listed only where a wave doubles the cell. The softest mode there has 56% of its kinetic energy on Ba, 18% on Nb and 17% on O, and moves the atoms mostly perpendicular to c.", "The forces are those of its calculated antiferromagnetic order at 0 K."]}, "run_times": {"this_property": ["r²SCAN+U single point, 163 runs (spin-polarised): from 91 s (80 atoms, 32 k-points) to 10 min (160 atoms, 16 k-points) on 16 vCPUs (AMD EPYC), summing to 10 h.", "PBEsol+U single point, 2 runs (80 atoms, spin-polarised): 22 s (8 k-points) and 51 s (48 k-points) on 16 vCPUs (AMD EPYC).", "PBEsol+U relaxation (80 atoms, 8 k-points, spin-polarised, 8 steps): 44 s on 16 vCPUs (AMD EPYC).", "PBEsol+U single point with band energies, 3 runs (80 atoms, 48 k-points, spin-polarised): from 2.0 min (bands at 7 k-points) to 2.1 min (bands at 40 k-points) on 16 vCPUs (AMD EPYC), summing to 6.0 min.", "PBEsol+U DFPT permittivity and Born charges with their ground state (80 atoms, 16 k-points, 64-point k-mesh for the field's response in a reduced basis, spin-polarised): 69 min on 32 vCPUs (Intel Xeon).", "phonopy, phonon spectrum and thermal properties from given force constants (40 atoms): 9 s on 4 vCPUs (AMD EPYC).", "phonopy, phonon density of states from given force constants (40 atoms): 4 s on 4 vCPUs (AMD EPYC).", "phonopy, phonon dispersion from given force constants (40 atoms): 3 s on 4 vCPUs (AMD EPYC).", "Together these used 203 vCPU-hours."]}}